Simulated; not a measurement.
{"formula": "BaGdCuSe3", "space_group": "Cmcm", "property": "infrared spectrum", "method": {"name": "r²SCAN+rVV10, from the harmonic vibrations at Γ and the Born charges, with those charges from Berry phases, and with the electronic permittivity in PBEsol", "program": "dft", "known_error": "In our tests of r²SCAN on 200 measured infrared and Raman lines of 41 crystals, half of the frequencies were within 1.6% and nine in ten within 7%, soft ones worst, but no intensity was compared with a measurement; none of those tests was on a magnet."}, "notes": ["By symmetry, the optical modes are 5Ag + 4B1g + B2g + 5B3g, seen in Raman spectra alone; 6B1u + 6B2u + 4B3u, seen in infrared spectra alone; and 2Au, seen in neither.", "Only a few kinds of bond are examined in naming a mode's motion, so it may also stretch others.", "The magnetic order has less symmetry than the atoms, and the modes are averaged over its domains, so any splitting that it causes is left out.", "The lines are at their harmonic, transverse frequencies. Stability away from Γ wasn't calculated. Intensities are areas, averaged over directions and for a mole of the formula as it's written. A relative one has the largest as 100, and is null where symmetry forbids the line. Brackets give the direction of the field that is absorbed. Only the main shares of the kinetic energy are given.", "The remaining notes are on the crystal's structure and ground state.", "The gap in r²SCAN+rVV10 is typically 20 to 30% too narrow, by our tests.", "r²SCAN+rVV10 can choose the wrong magnetic order, or give one to a crystal that really has none."], "caution": "Some of these results are doubtful; see the notes after them.", "values": {"infrared_active_lines": 16, "strongest_line_cm-1": 135, "its_intensity_km_per_mol": 381, "total_intensity_km_per_mol": 1140, "highest_polar_longitudinal_frequency_cm-1": 212, "lines": [{"frequency_cm-1": 46, "symmetry": "B1u (∥ c)", "relative_intensity": 2, "raman_active": false, "kinetic_energy": "Gd 35%, Ba 32%, Se 30%"}, {"frequency_cm-1": 55, "symmetry": "Au", "relative_intensity": null, "raman_active": false, "kinetic_energy": "Gd 68%, Se 32%"}, {"frequency_cm-1": 57, "symmetry": "B1g", "relative_intensity": null, "raman_active": true, "kinetic_energy": "Ba 38%, Cu 36%, Se 26%"}, {"frequency_cm-1": 64, "symmetry": "Ag", "relative_intensity": null, "raman_active": true, "kinetic_energy": "Ba 40%, Se 32%, Cu 29%"}, {"frequency_cm-1": 66, "symmetry": "B3g", "relative_intensity": null, "raman_active": true, "kinetic_energy": "Ba 74%, Se 22%"}, {"frequency_cm-1": 69, "symmetry": "B3u (∥ a)", "relative_intensity": 1, "raman_active": false, "kinetic_energy": "Cu 47%, Gd 31%, Se 19%"}, {"frequency_cm-1": 84, "symmetry": "B1g", "relative_intensity": null, "raman_active": true, "kinetic_energy": "Ba 50%, Cu 43%"}, {"frequency_cm-1": 87, "symmetry": "B1u (∥ c)", "relative_intensity": 7, "raman_active": false, "kinetic_energy": "Gd 37%, Se 36%, Cu 25%"}, {"frequency_cm-1": 87, "symmetry": "B3g", "relative_intensity": null, "raman_active": true, "kinetic_energy": "Cu 50%, Se 32%, Ba 17%"}, {"frequency_cm-1": 88, "symmetry": "B3u (∥ a)", "relative_intensity": 0, "raman_active": false, "kinetic_energy": "Ba 63%, Cu 21%"}, {"frequency_cm-1": 89, "symmetry": "B2u (∥ b)", "relative_intensity": 7, "raman_active": false, "kinetic_energy": "Cu 40%, Se 33%, Gd 20%"}, {"frequency_cm-1": 90, "symmetry": "B1u (∥ c)", "relative_intensity": 12, "raman_active": false, "kinetic_energy": "Ba 42%, Gd 29%, Se 21%"}, {"frequency_cm-1": 97, "symmetry": "Ag", "relative_intensity": null, "raman_active": true, "kinetic_energy": "Ba 54%, Cu 25%, Se 22%"}, {"frequency_cm-1": 106, "symmetry": "B2u (∥ b)", "relative_intensity": 27, "raman_active": false, "kinetic_energy": "Ba 65%, Se 20%, Gd 15%"}, {"frequency_cm-1": 122, "symmetry": "B2u (∥ b)", "relative_intensity": 0, "raman_active": false, "kinetic_energy": "Gd 67%, Cu 18%"}, {"frequency_cm-1": 131, "symmetry": "Au", "relative_intensity": null, "raman_active": false, "kinetic_energy": "Se 68%, Gd 32%"}, {"frequency_cm-1": 133, "symmetry": "B2g", "relative_intensity": null, "raman_active": true, "kinetic_energy": "Se 100%"}, {"frequency_cm-1": 135, "symmetry": "B3u (∥ a)", "relative_intensity": 100, "raman_active": false, "kinetic_energy": "Se 63%, Gd 27%"}, {"frequency_cm-1": 137, "symmetry": "B1g", "relative_intensity": null, "raman_active": true, "kinetic_energy": "Se 91%"}, {"frequency_cm-1": 146, "symmetry": "B1u (∥ c)", "relative_intensity": 47, "raman_active": false, "kinetic_energy": "Se 52%, Gd 35%"}, {"frequency_cm-1": 150, "symmetry": "B3g", "relative_intensity": null, "raman_active": true, "kinetic_energy": "Se 89%"}, {"frequency_cm-1": 150, "symmetry": "B1g", "relative_intensity": null, "raman_active": true, "kinetic_energy": "Se 77%, Cu 21%", "motion": "stretches Cu–Se"}, {"frequency_cm-1": 151, "symmetry": "B3u (∥ a)", "relative_intensity": 6, "raman_active": false, "kinetic_energy": "Se 77%, Cu 20%", "motion": "stretches Cu–Se"}, {"frequency_cm-1": 158, "symmetry": "Ag", "relative_intensity": null, "raman_active": true, "kinetic_energy": "Se 69%, Cu 28%", "motion": "stretches Cu–Se"}, {"frequency_cm-1": 161, "symmetry": "Ag", "relative_intensity": null, "raman_active": true, "kinetic_energy": "Se 89%"}, {"frequency_cm-1": 161, "symmetry": "B2u (∥ b)", "relative_intensity": 17, "raman_active": false, "kinetic_energy": "Se 88%"}, {"frequency_cm-1": 172, "symmetry": "B2u (∥ b)", "relative_intensity": 25, "raman_active": false, "kinetic_energy": "Se 55%, Gd 36%"}, {"frequency_cm-1": 174, "symmetry": "B1u (∥ c)", "relative_intensity": 14, "raman_active": false, "kinetic_energy": "Se 47%, Cu 36%, Gd 18%", "motion": "stretches Cu–Se"}, {"frequency_cm-1": 177, "symmetry": "Ag", "relative_intensity": null, "raman_active": true, "kinetic_energy": "Se 89%"}, {"frequency_cm-1": 180, "symmetry": "B3g", "relative_intensity": null, "raman_active": true, "kinetic_energy": "Se 59%, Cu 40%", "motion": "stretches Cu–Se"}, {"frequency_cm-1": 184, "symmetry": "B2u (∥ b)", "relative_intensity": 2, "raman_active": false, "kinetic_energy": "Se 50%, Gd 27%, Cu 23%", "motion": "stretches Cu–Se"}, {"frequency_cm-1": 189, "symmetry": "B1u (∥ c)", "relative_intensity": 31, "raman_active": false, "kinetic_energy": "Se 75%, Gd 21%"}, {"frequency_cm-1": 195, "symmetry": "B3g", "relative_intensity": null, "raman_active": true, "kinetic_energy": "Se 99%"}]}, "structure": {"cell": {"a": 4.17, "b": 13.912, "c": 10.673}, "sites": [["Ba", "4c", 0, 0.2541, 0.25], ["Gd", "4a", 0, 0, 0], ["Cu", "4c", 0, 0.5328, 0.25], ["Se", "4c", 0, 0.9319, 0.25], ["Se", "8f", 0, 0.3641, 0.5638]], "relaxed_in": "r²SCAN+rVV10", "starting_structure": "a measured one from the Crystallography Open Database"}, "ground_state": {"method": "r²SCAN+rVV10", "program": "dft", "energy_above_hull_meV_per_atom": 0, "magnetic_order": "antiferromagnetic"}, "notes_on_the_results": {"notes": ["HSE06 gave no electronic permittivity. The response to a field didn't converge with the k-points of our usual mesh, and no finer one was run. So PBEsol stood in for HSE06. In our tests PBEsol+U's value was 8 to 34% above HSE06's in seven magnets, and 81% in one with a narrow gap, so it doesn't compare well with another crystal's in HSE06.", "The Born charges, as means over directions and each element's atoms, are 2.92 for Ba, 3.79 for Gd, 0.45 for Cu and −2.39 for Se. A line's dipole needn't follow from the mean Born charges, since their principal values run from 2.30 to 4.69 for Gd and from −3.19 to −1.87 for Se."]}, "run_times": {"this_property": ["r²SCAN+rVV10 finite-difference Γ-point phonons with their ground state (24 atoms, 40 k-points, spin-polarised): 18 min on 16 vCPUs (AMD EPYC).", "r²SCAN+rVV10 single point with Berry-phase polarisation, 22 runs (24 atoms, 100 k-points, spin-polarised): 66 s to 2.9 min each on 16 vCPUs (AMD EPYC), summing to 50 min.", "HSE06 single point (24 atoms, 12 k-points, spin-polarised): 97 s on 16 vCPUs (AMD EPYC).", "HSE06 DFPT permittivity and Born charges with their ground state (24 atoms, 12 k-points, spin-polarised): 71 min on 32 vCPUs (AMD EPYC).", "PBEsol single point (24 atoms, 20 k-points, spin-polarised): 33 s on 4 vCPUs (AMD EPYC).", "PBEsol single point (24 atoms, 60 k-points, spin-polarised): 27 s on 16 vCPUs (AMD EPYC).", "PBEsol single point with band energies, 2 runs (24 atoms, 60 k-points, spin-polarised): 44 s (bands at 20 k-points) and 67 s (bands at 69 k-points) on 16 vCPUs (AMD EPYC).", "PBEsol DFPT permittivity and Born charges with their ground state (24 atoms, 40 k-points, further k-points of its own for the field's response, spin-polarised): 5.5 min on 16 vCPUs (AMD EPYC).", "Together these used 58 vCPU-hours."]}}